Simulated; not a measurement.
{"formula": "KBPO4F", "space_group": "Cc", "property": "dielectric response", "method": {"name": "r²SCAN perturbation theory, at 0 K", "program": "our DFT code", "known_error": "In our tests against measurements, in r²SCAN, electronic permittivities of main-group and closed-shell compounds were typically 4% too high (65 crystals), and static ones under 20 were 4% off (85, mostly measured at room temperature)."}, "notes": ["The indices and the reflectance, at normal incidence, hold well below the gap and above the vibrations, and the polarisability is by Clausius and Mossotti's relation. A single permittivity is a mean over directions, and the single index and the reflectance follow from the mean electronic permittivity. The principal indices are listed lowest first, and the birefringence is their spread.", "Tensors have x along a and y in the plane of a and b, and a Born tensor is that of the atom at its site's listed position, with a row for each direction of the field. An element's sites are numbered in the structure's order.", "The listed frequencies are harmonic, at Γ and transverse, with each degenerate set given once. Stability away from Γ wasn't calculated.", "The static permittivity is for a cell that keeps its shape, so it leaves out any part from a piezoelectric strain.", "The remaining notes are on the crystal's structure and ground state.", "The gap in r²SCAN is typically 20 to 30% too narrow, by our tests."], "values": {"static_permittivity": 5.17, "electronic_permittivity": 2.24, "ionic_permittivity": 2.93, "refractive_index": 1.5, "principal_refractive_indices": [1.48, 1.504, 1.51], "birefringence": 0.029, "reflectance_below_the_gap": 0.04, "electronic_polarisability_Å3_per_formula_unit": 7.21, "static_permittivity_tensor": [[5.5, 0, -0.05], [0, 5.47, 0], [-0.05, 0, 4.54]], "electronic_permittivity_tensor": [[2.26, 0, -0.01], [0, 2.28, 0], [-0.01, 0, 2.19]], "born_charges_e": [{"site": "K", "mean": 1.21, "tensor": [[1.13, -0.01, 0.02], [0, 1.15, 0], [0.02, 0.01, 1.36]]}, {"site": "B", "mean": 2.57, "tensor": [[2.75, -0.29, -0.39], [0.28, 2.84, -0.05], [0.18, -0.04, 2.12]]}, {"site": "P", "mean": 3.39, "tensor": [[3.62, 0.3, 0.27], [-0.17, 3.59, 0.02], [-0.17, 0.02, 2.95]]}, {"site": "O1", "mean": -1.61, "tensor": [[-1.17, 0.04, 0.14], [0.04, -2.61, -0.6], [0.1, -0.45, -1.04]]}, {"site": "O2", "mean": -1.61, "tensor": [[-2.09, 0.72, -0.52], [0.66, -1.5, 0.24], [-0.39, 0.18, -1.23]]}, {"site": "O3", "mean": -1.62, "tensor": [[-2.2, 0.8, 0.49], [0.8, -1.55, -0.26], [0.34, -0.17, -1.12]]}, {"site": "O4", "mean": -1.34, "tensor": [[-1.19, 0.02, 0.17], [-0.02, -1.15, -0.06], [0.22, -0.03, -1.68]]}, {"site": "F", "mean": -0.99, "tensor": [[-0.83, -0.06, -0.18], [0.02, -0.77, -0.06], [-0.3, -0.07, -1.36]]}], "infrared_active_frequencies_cm-1": [58, 59, 88, 91, 93, 110, 113, 146, 157, 163, 164, 176, 183, 260, 261, 310, 311, 345, 345, 446, 446, 513, 516, 552, 553, 587, 587, 621, 622, 631, 631, 941, 941, 952, 953, 972, 973, 986, 998, 1001, 1020, 1099, 1122, 1234, 1292], "permittivity_that_each_adds": [0.04, 0.02, 0.03, 0.02, 0.11, 0.41, 0.34, 0.41, 0.06, 0.18, 0.03, 0.05, 0.04, 0.0, 0.01, 0.01, 0.01, 0.03, 0.0, 0.01, 0.0, 0.09, 0.01, 0.0, 0.17, 0.02, 0.01, 0.02, 0.02, 0.09, 0.01, 0.0, 0.08, 0.04, 0.02, 0.06, 0.12, 0.06, 0.05, 0.16, 0.0, 0.03, 0.0, 0.06, 0.0], "other_optical_frequencies_cm-1": [], "highest_polar_longitudinal_frequency_cm-1": 1300}, "structure": {"cell": {"a": 4.303, "b": 7.906, "c": 12.104, "beta": 90.33}, "sites": [["K", "4a", 0, 0.1511, 0], ["B", "4a", 0.096, 0.1602, 0.6992], ["P", "4a", 0.089, 0.4832, 0.7798], ["O", "4a", 0.2401, 0.3203, 0.7312], ["O", "4a", 0.3383, 0.0315, 0.6915], ["O", "4a", 0.3538, 0.3824, 0.2774], ["O", "4a", 0.4724, 0.0308, 0.3946], ["F", "4a", 0.4706, 0.3261, 0.0907]], "relaxed_in": "r²SCAN", "starting_structure": "a calculated one from the Materials Cloud three-dimensional crystals database, as copied in the data set Massive Atomic Diversity"}, "ground_state": {"method": "r²SCAN", "program": "our DFT code", "energy_above_hull_meV_per_atom": 0, "magnetic_order": "none"}, "notes_on_the_results": {"notes": ["Of the 2.93 that the ions add to the mean permittivity, 0.41 comes from the vibration at 146 cm⁻¹ (kinetic energy 48% K, 32% O and 15% F), 0.41 from that at 110 cm⁻¹ (76% K and 16% O) and 0.34 from that at 113 cm⁻¹ (74% K and 17% O). The lowest vibration that adds 0.1 or more is at 93 cm⁻¹ (93% K), and adds 0.11. The polar vibrations' mean frequency, weighted by what each adds and taken over inverse squares, is 161 cm⁻¹. That leaves out those under 91 cm⁻¹, which together add only 0.09.", "The lowest optical vibration's kinetic energy is 53% O, 25% P and 11% F, and the highest one's 55% O and 41% P.", "The remaining notes are on the crystal's structure and ground state.", "An estimate puts this formula's other structure higher. It rests on a stored DFT result in VASP's r²SCAN, shifted by a fit to the scale of our DFT code's r²SCAN. Only the shift depends on a structure that a learned potential relaxed."]}, "run_times": {"this_property": ["Our DFT code, r²SCAN DFPT Γ-point phonons, permittivity and Born charges with their ground state (16 atoms, 48 k-points, further k-points of its own for the field's response): 31 s on 16 vCPUs (AMD EPYC)."]}}